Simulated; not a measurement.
{"formula": "Nd2Co3Ga9", "space_group": "Cmcm", "property": "plasma frequency and Fermi velocity", "method": {"name": "r²SCAN", "program": "Our DFT code and BoltzTraP2 26.3.1", "known_error": "In our tests on 28 metals, its plasma frequencies missed the measured ones by 13% in the median and were mostly too high, most of all in the magnets Fe and FeSn, at 1.7 and 2.6 times the measured."}, "notes": ["BoltzTraP2 interpolated the bands from 570 irreducible k-points. The sums over the Fermi surface are at 300 K, without spin–orbit coupling. The plasma frequency is Drude's, unscreened. All electrons are taken to have one mean free path λ, which isn't calculated. Correlations that make electrons heavier are left out.", "The remaining notes are on the crystal's structure and ground state.", "Nd is calculated as trivalent, with its 4f electrons held in the core, so their moment and levels are left out. Its PAW file is pslibrary's, regenerated with an added f projector that was set by agreement with VASP.", "r²SCAN puts the magnetic metals Cr, Fe and Co too low in energy beside many of their compounds, so one that has been made can seem unstable, most of all where that element is among its competing phases."], "values": {"plasma_frequency_eV": 2.7, "rms_fermi_velocity_1e5_m_per_s": 3.35, "resistivity_times_mean_free_path_1e-16_ohm_m2": 24.2, "lowest_plasma_frequency_eV": 2.12, "highest_plasma_frequency_eV": 2.98, "resistivity_times_mean_free_path_along_best_axis_1e-16_ohm_m2": 19.9, "resistivity_times_mean_free_path_along_worst_axis_1e-16_ohm_m2": 40.4}, "structure": {"cell": {"a": 12.72, "b": 7.385, "c": 9.548}, "sites": [["Nd", "8g", 0.1649, 0.1673, 0.25], ["Co", "4a", 0, 0, 0], ["Co", "8e", 0.3298, 0, 0], ["Ga", "4c", 0, 0.8735, 0.25], ["Ga", "8f", 0, 0.3371, 0.0542], ["Ga", "8g", 0.1042, 0.5601, 0.25], ["Ga", "16h", 0.1647, 0.1692, 0.568]], "relaxed_in": "r²SCAN", "starting_structure": "a calculated one from the Materials Project"}, "ground_state": {"method": "r²SCAN", "program": "our DFT code", "energy_above_hull_meV_per_atom": 30, "magnetic_order_without_4f_moments": "none"}, "notes_on_the_results": {"notes": ["The plasma frequency is 2.98 eV along a, 2.91 along b and 2.12 along c, with a root mean square of 2.70. On their own k-mesh, these sums have 0.40 states per eV and atom at the Fermi level.", "The resistivity times λ is 19.9 × 10⁻¹⁶ Ω m² along a, 20.5 along b and 40.4 along c, with a harmonic mean of 24.2."]}, "run_times": {"this_property": ["Our DFT code, r²SCAN single point with band energies, 7 runs (28 atoms, 96 k-points): from 19 s (bands at 40 k-points) to 2.1 min (bands at 320 k-points) on 16 vCPUs (AMD EPYC), summing to 8.8 min.", "BoltzTraP2, band interpolation and Boltzmann transport, 4 runs (28 atoms, 7 bands): from 3 s (40 irreducible k-points) to 5 s (570 irreducible k-points) on 4 vCPUs (AMD EPYC), summing to 16 s.", "Together these used 2.4 vCPU-hours."]}}